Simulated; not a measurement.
{"formula": "YbPdIn4", "space_group": "Cmcm", "property": "Bader charges", "method": {"name": "r²SCAN, with Bader's analysis of the density", "program": "our DFT code", "known_error": "In our tests on over 100 crystals, our DFT code's and VASP's mean charges of an element differed by 0.01 e in the median, and by about 0.3 e at most, in perchlorates, where our DFT code's match a calculation with all the electrons."}, "notes": ["Sites are numbered by element in the order of the structure's list, and are given only where an element's atoms differ by 0.05 e or more.", "A Bader charge is not an oxidation state: in a salt it's usually smaller, and in an alloy it also counts how the atoms share the space.", "Our own script averages the atoms' charges, and gives any maximum of the density on a bond between two like atoms of a non-metal or metalloid to those atoms.", "Electrons between the atoms, as in an electride, count as an atom's unless the density has a maximum there.", "The values leave out spin–orbit coupling.", "The remaining notes are on the crystal's structure and ground state.", "r²SCAN binds trivalent Yb too weakly, by about 0.6 eV for each Yb atom beyond its usual error, and divalent YbCl₂ by 0.4, in our tests against measurement. It also puts Yb's filled 4f levels too high, which narrows the gap of a compound of divalent Yb or closes it."], "caution": "The crystal's structure or ground state is in some doubt; see the notes after the results.", "values": {"mean_charges_e": {"Yb": 1.37, "Pd": -1.05, "In": -0.08}, "charges_of_unlike_sites_e": {"In1": -0.29, "In2": -0.11, "In3": 0.04}, "mean_basin_volumes_Å3": {"Yb": 18.6, "Pd": 22.0, "In": 24.6}}, "structure": {"cell": {"a": 4.457, "b": 16.628, "c": 7.51}, "sites": [["Yb", "4c", 0, 0.3729, 0.25], ["Pd", "4c", 0, 0.7265, 0.25], ["In", "4a", 0, 0, 0], ["In", "4c", 0, 0.5647, 0.25], ["In", "8f", 0, 0.1821, 0.0481]], "relaxed_in": "r²SCAN", "starting_structure": "a calculated one from the Materials Project"}, "ground_state": {"method": "r²SCAN", "program": "our DFT code", "energy_above_hull_meV_per_atom": 16, "magnetic_order": "none"}, "notes_on_the_results": {"notes": ["The remaining notes are on the crystal's structure and ground state.", "Spin–orbit coupling takes the ground state's density of states at the Fermi level from 0.46 to 0.81 per eV per atom. So large a change may come from a sharp peak, and is then unreliable."]}, "run_times": {"this_property": ["Our DFT code, r²SCAN single point with Bader charges (12 atoms, 360 k-points): 29 s on 16 vCPUs (AMD EPYC)."]}}